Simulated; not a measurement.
{"formula": "BaSrFe2O6", "space_group": "P4/mmm", "property": "electric field gradients and quadrupole couplings", "method": {"name": "r²SCAN+U (U = 2.5 eV on Fe)", "program": "dft", "known_error": "In our tests on 74 crystals, none a known magnet or with a U, 83 quadrupole couplings lay typically 10% from the measured ones, but small ones can be far off, and in four salts with nearly degenerate d orbitals Fe's Mössbauer splittings were mostly 1.6 to 3 times too large."}, "notes": ["The gradients are for atoms at rest. Vzz is the tensor's principal value of largest size. A coupling is the size of eQVzz/h, for the isotope's tabulated quadrupole moment Q (Stone, IAEA, INDC(NDS)-0833, 2021). A site's number counts its element's sites in the structure's order.", "The gradients are those of the magnetic state, whose order, uneven filling of the orbitals or slight distortion can give a site a gradient or an asymmetry that the structure's symmetry forbids. Where it makes a site's atoms differ, the largest is given. An NQR line leaves out the hyperfine field of that order, which would split it.", "The remaining notes are on the crystal's structure and ground state.", "r²SCAN+U can choose the wrong magnetic order, or give one to a crystal that really has none."], "caution": "Some of these results are doubtful; see the notes after them.", "structure": {"cell": {"a": 3.906, "c": 7.809}, "sites": [["Ba", "1a", 0, 0, 0], ["Sr", "1b", 0, 0, 0.5], ["Fe", "2h", 0.5, 0.5, 0.2546], ["O", "1c", 0.5, 0.5, 0], ["O", "1d", 0.5, 0.5, 0.5], ["O", "4i", 0, 0.5, 0.2595]], "relaxed_in": "r²SCAN+U (U = 2.5 eV on Fe)", "starting_structure": "a calculated one from the Alexandria database"}, "values": {"sites": {"Ba": {"Vzz_1e21_V_per_m2": 0.78, "asymmetry": 0.0, "isotope": "137Ba", "quadrupole_coupling_size_MHz": 4.45, "highest_NQR_line_MHz": 2.22}, "Sr": {"Vzz_1e21_V_per_m2": -0.39, "asymmetry": 0.0, "isotope": "87Sr", "quadrupole_coupling_size_MHz": 2.91, "highest_NQR_line_MHz": 0.484}, "Fe": {"Vzz_1e21_V_per_m2": 0.05, "asymmetry": 0.0}, "O1": {"Vzz_1e21_V_per_m2": 12.9, "asymmetry": 0.0, "Vzz_axis": "along c (towards a neighbouring Fe)", "isotope": "17O", "quadrupole_coupling_size_MHz": 7.99, "highest_NQR_line_MHz": 2.4}, "O2": {"Vzz_1e21_V_per_m2": 13.8, "asymmetry": 0.0, "Vzz_axis": "along c (towards a neighbouring Fe)", "isotope": "17O", "quadrupole_coupling_size_MHz": 8.56, "highest_NQR_line_MHz": 2.57}, "O3": {"Vzz_1e21_V_per_m2": 13.3, "asymmetry": 0.0, "Vzz_axis": "at right angles to c (towards a neighbouring Fe)", "isotope": "17O", "quadrupole_coupling_size_MHz": 8.2, "highest_NQR_line_MHz": 2.46}}}, "ground_state": {"method": "r²SCAN+U", "program": "dft", "energy_above_hull_meV_per_atom": 26, "magnetic_order": "ferromagnetic"}, "notes_on_the_results": {"notes": ["By Löwdin's projections, O1's p orbital along the axis of Vzz holds 1.50 electrons, and the two across it 1.74 each on average; O2's p orbital along the axis of Vzz holds 1.46 electrons, and the two across it 1.76 each on average; O3's p orbital along the axis of Vzz holds 1.47 electrons, and the two across it 1.75 each on average. These counts move charge from anions to cations, so they compare only between sites with like neighbours, and to about 0.03 electron. In our tests such counts followed large changes of a gradient, but not always those of about 10%.", "At Ba, Sr and Fe, a coarser mesh of k-points may change the gradient by up to a quarter, or by 0.04 × 10²¹ V/m² where it is small.", "The remaining notes are on the crystal's structure and ground state.", "The Fe ions lie on a symmetry axis and, by a rough count from the net moment, may have their d level partly filled, and no run started from a Jahn–Teller distortion that alternates from ion to ion. So r²SCAN+U could have missed a gap that needs such a distortion, or an order of the orbitals or charges.", "The electrons with a U may settle in several states, and this is the lowest that a search found in this cell.", "The crystal comes out as a metal with its U, which suits insulators: a U favours moments, and an order of charges or orbitals that would open a gap can be missed."]}, "run_times": {"this_property": ["r²SCAN+U single point with electric field gradients, 2 runs (10 atoms, spin-polarised): 30 s (1,536 k-points) and 43 s (3,150 k-points) on 16 vCPUs (AMD EPYC).", "r²SCAN+U single point (10 atoms, 784 k-points, spin-polarised): 23 s on 16 vCPUs (AMD EPYC).", "Together these used 26 vCPU-minutes."]}}